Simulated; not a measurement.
{"formula": "C9H8N2O6", "space_group": "P-1", "property": "electric field gradients and quadrupole couplings", "method": {"name": "r²SCAN+rVV10", "program": "dft", "known_error": "In our tests on 74 crystals, 83 quadrupole couplings of various elements lay typically 10% from the measured ones, and within 25% four times in five, though small ones can be far off."}, "notes": ["The gradients are for atoms at rest. Vzz is the tensor's principal value of largest size. A coupling is the size of eQVzz/h, for the isotope's tabulated quadrupole moment Q (Stone, IAEA, INDC(NDS)-0833, 2021). A site's number counts its element's sites in the structure's order.", "Our tests had no ²H, and no ¹⁴N in a molecule. Where water or a CH₃, NH₃ or NH₄ group turns, a measured coupling is an average, and can be far smaller.", "The remaining notes are on the crystal's structure and ground state.", "In a crystal of molecules, the gap in r²SCAN+rVV10 was typically 35 to 45% narrower than by G₀W₀ in our tests."], "caution": "Some of these results are doubtful; see the notes after them.", "structure": {"cell": {"a": 7.06, "b": 7.401, "c": 10.313, "alpha": 106.83, "beta": 99.74, "gamma": 109.37}, "sites": [["C", "2i", 0.038, 0.0103, 0.2166], ["C", "2i", 0.0571, 0.8335, 0.2298], ["C", "2i", 0.0516, 0.2716, 0.6964], ["C", "2i", 0.11, 0.9291, 0.7276], ["C", "2i", 0.1941, 0.2063, 0.6404], ["C", "2i", 0.2246, 0.0368, 0.6568], ["C", "2i", 0.3205, 0.3277, 0.5707], ["C", "2i", 0.3471, 0.1683, 0.1444], ["C", "2i", 0.4263, 0.298, 0.0621], ["H", "2i", 0.0321, 0.4075, 0.6886], ["H", "2i", 0.0738, 0.2113, 0.1139], ["H", "2i", 0.2825, 0.7856, 0.7536], ["H", "2i", 0.3182, 0.361, 0.0256], ["H", "2i", 0.3386, 0.9891, 0.6154], ["H", "2i", 0.4233, 0.5761, 0.872], ["H", "2i", 0.4578, 0.2037, 0.9721], ["H", "2i", 0.4681, 0.6512, 0.5235], ["O", "2i", 0.1353, 0.7676, 0.7494], ["O", "2i", 0.1368, 0.716, 0.023], ["O", "2i", 0.2631, 0.6485, 0.201], ["O", "2i", 0.3144, 0.493, 0.5722], ["O", "2i", 0.4387, 0.2479, 0.511], ["O", "2i", 0.455, 0.0975, 0.2037], ["N", "2i", 0.1465, 0.1292, 0.1491], ["N", "2i", 0.1644, 0.7289, 0.147]], "relaxed_in": "r²SCAN+rVV10", "starting_structure": "a measured one from the Crystallography Open Database"}, "values": {"sites": {"C1": {"Vzz_1e21_V_per_m2": -2.13, "asymmetry": 0.28}, "C2": {"Vzz_1e21_V_per_m2": 2.65, "asymmetry": 0.85}, "C3": {"Vzz_1e21_V_per_m2": 2.92, "asymmetry": 0.37}, "C4": {"Vzz_1e21_V_per_m2": -2.84, "asymmetry": 0.16}, "C5": {"Vzz_1e21_V_per_m2": 1.89, "asymmetry": 0.67}, "C6": {"Vzz_1e21_V_per_m2": 2.81, "asymmetry": 0.22}, "C7": {"Vzz_1e21_V_per_m2": 3.65, "asymmetry": 0.76}, "C8": {"Vzz_1e21_V_per_m2": 3.75, "asymmetry": 0.68}, "C9": {"Vzz_1e21_V_per_m2": 1.09, "asymmetry": 0.31}, "H1": {"Vzz_1e21_V_per_m2": 2.76, "asymmetry": 0.05, "isotope": "2H", "quadrupole_coupling_size_MHz": 0.191, "highest_NQR_line_MHz": 0.146}, "H2": {"Vzz_1e21_V_per_m2": 3.26, "asymmetry": 0.2, "isotope": "2H", "quadrupole_coupling_size_MHz": 0.225, "highest_NQR_line_MHz": 0.18}, "H3": {"Vzz_1e21_V_per_m2": 2.9, "asymmetry": 0.2, "isotope": "2H", "quadrupole_coupling_size_MHz": 0.201, "highest_NQR_line_MHz": 0.16}, "H4": {"Vzz_1e21_V_per_m2": 2.8, "asymmetry": 0.06, "isotope": "2H", "quadrupole_coupling_size_MHz": 0.193, "highest_NQR_line_MHz": 0.148}, "H5": {"Vzz_1e21_V_per_m2": 2.81, "asymmetry": 0.07, "isotope": "2H", "quadrupole_coupling_size_MHz": 0.194, "highest_NQR_line_MHz": 0.149}, "H6": {"Vzz_1e21_V_per_m2": 2.8, "asymmetry": 0.05, "isotope": "2H", "quadrupole_coupling_size_MHz": 0.193, "highest_NQR_line_MHz": 0.147}, "H7": {"Vzz_1e21_V_per_m2": 2.74, "asymmetry": 0.03, "isotope": "2H", "quadrupole_coupling_size_MHz": 0.189, "highest_NQR_line_MHz": 0.143}, "H8": {"Vzz_1e21_V_per_m2": 2.3, "asymmetry": 0.16, "isotope": "2H", "quadrupole_coupling_size_MHz": 0.159, "highest_NQR_line_MHz": 0.126}, "O1": {"Vzz_1e21_V_per_m2": 15.0, "asymmetry": 0.74, "isotope": "17O", "quadrupole_coupling_size_MHz": 9.31, "highest_NQR_line_MHz": 2.57}, "O2": {"Vzz_1e21_V_per_m2": -21.3, "asymmetry": 0.75, "isotope": "17O", "quadrupole_coupling_size_MHz": 13.2, "highest_NQR_line_MHz": 3.63}, "O3": {"Vzz_1e21_V_per_m2": -22.6, "asymmetry": 0.58, "isotope": "17O", "quadrupole_coupling_size_MHz": 14.0, "highest_NQR_line_MHz": 3.97}, "O4": {"Vzz_1e21_V_per_m2": -13.2, "asymmetry": 0.39, "isotope": "17O", "quadrupole_coupling_size_MHz": 8.15, "highest_NQR_line_MHz": 2.38}, "O5": {"Vzz_1e21_V_per_m2": 12.4, "asymmetry": 0.2, "isotope": "17O", "quadrupole_coupling_size_MHz": 7.69, "highest_NQR_line_MHz": 2.29}, "O6": {"Vzz_1e21_V_per_m2": -13.5, "asymmetry": 0.39, "isotope": "17O", "quadrupole_coupling_size_MHz": 8.34, "highest_NQR_line_MHz": 2.43}, "N1": {"Vzz_1e21_V_per_m2": -7.13, "asymmetry": 0.42, "Vzz_axis": "at 86° to the line to its nearest atom, an H", "isotope": "14N", "quadrupole_coupling_size_MHz": 3.52, "highest_NQR_line_MHz": 3.01}, "N2": {"Vzz_1e21_V_per_m2": -2.28, "asymmetry": 0.13, "Vzz_axis": "at 61° to its shortest bond (to O)", "isotope": "14N", "quadrupole_coupling_size_MHz": 1.13, "highest_NQR_line_MHz": 0.883}}}, "ground_state": {"method": "r²SCAN+rVV10", "program": "dft", "energy_above_hull_meV_per_atom": 308, "magnetic_order": "none"}, "notes_on_the_results": {"notes": ["By Löwdin's projections, N1's p orbital along the axis of Vzz holds 1.58 electrons, and the two across it 1.24 each on average; N2's p orbital along the axis of Vzz holds 1.13 electrons, and the two across it 1.05 each on average. These counts move charge from anions to cations, so they compare only between sites with like neighbours, and to about 0.03 electron. In our tests such counts followed large changes of a gradient, but not always those of about 10%.", "Where the asymmetry is near 1, Vzz's sign and axis say little.", "The remaining notes are on the crystal's structure and ground state.", "Its volume ends 7% smaller than in the measured structure from which it began. The calculation leaves out thermal and zero-point expansion."]}, "run_times": {"this_property": ["r²SCAN+rVV10 single point with electric field gradients (50 atoms, 100 k-points): 23 s on 16 vCPUs (AMD EPYC).", "r²SCAN+rVV10 single point (50 atoms, 100 k-points): 31 s on 16 vCPUs (AMD EPYC).", "Together these used 14 vCPU-minutes."]}}